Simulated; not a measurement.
{"formula": "ScIr6Ga5", "space_group": "Cmmm", "property": "electric field gradients and quadrupole couplings", "method": {"name": "r²SCAN", "program": "dft", "known_error": "These runs use's own PAW data, which differ from the ground state's."}, "notes": ["The gradients are for atoms at rest. Vzz is the tensor's principal value of largest size. A coupling is the size of eQVzz/h, for the isotope's tabulated quadrupole moment Q (Stone, IAEA, INDC(NDS)-0833, 2021). A site's number counts its element's sites in the structure's order.", "Spin–orbit coupling is left out, which can move the gradients at and beside Ir. In our tests it moved some heavy elements' by next to nothing, and Bi's in Bi₂Se₃ by over half."], "caution": "Some of these results are doubtful; see the notes after them.", "values": {"sites": {"Sc": {"Vzz_1e21_V_per_m2": 0.09, "asymmetry": 0.86, "isotope": "45Sc", "quadrupole_coupling_size_MHz": 0.495, "highest_NQR_line_MHz": 0.098}, "Ir1": {"Vzz_1e21_V_per_m2": -3.55, "asymmetry": 0.67, "Vzz_axis": "along c", "isotope": "191Ir", "quadrupole_coupling_size_MHz": 70.0, "highest_NQR_line_MHz": 37.5}, "Ir2": {"Vzz_1e21_V_per_m2": 3.24, "asymmetry": 0.64, "Vzz_axis": "at 32° to its shortest bond (to Ga)", "isotope": "191Ir", "quadrupole_coupling_size_MHz": 63.9, "highest_NQR_line_MHz": 34.1}, "Ga1": {"Vzz_1e21_V_per_m2": -3.94, "asymmetry": 0.93, "isotope": "69Ga", "quadrupole_coupling_size_MHz": 16.3, "highest_NQR_line_MHz": 9.26}, "Ga2": {"Vzz_1e21_V_per_m2": 1.86, "asymmetry": 0.06, "isotope": "69Ga", "quadrupole_coupling_size_MHz": 7.68, "highest_NQR_line_MHz": 3.84}, "Ga3": {"Vzz_1e21_V_per_m2": 1.15, "asymmetry": 0.88, "isotope": "69Ga", "quadrupole_coupling_size_MHz": 4.77, "highest_NQR_line_MHz": 2.68}}}, "structure": {"cell": {"a": 4.309, "b": 12.909, "c": 6.133}, "sites": [["Sc", "2a", 0, 0, 0], ["Ir", "4l", 0, 0.5, 0.2627], ["Ir", "8n", 0, 0.1713, 0.2534], ["Ga", "2d", 0, 0, 0.5], ["Ga", "4i", 0, 0.3371, 0], ["Ga", "4j", 0, 0.3345, 0.5]], "relaxed_in": "r²SCAN", "starting_structure": "a calculated one from the Alexandria database"}, "ground_state": {"method": "r²SCAN", "program": "dft", "energy_above_hull_meV_per_atom": 8, "magnetic_order": "none"}, "notes_on_the_results": {"notes": ["By Löwdin's projections in the DFT code, Ir1's d orbitals hold 8.14 electrons, and dxy + dx²−y² − (dxz + dyz)/2 − dz² is −0.02, with z along the axis of Vzz; Ir2's d orbitals hold 8.14 electrons, and dxy + dx²−y² − (dxz + dyz)/2 − dz² is 0.00, with z along the axis of Vzz. These counts move charge from anions to cations, so they compare only between sites with like neighbours, and to about 0.03 electron. A positive imbalance makes Vzz more positive, but uneven p orbitals, which aren't counted, often outweigh it.", "The gradient at Ir1 and Ir2 is less sure than the known error says.", "At Sc, Ga1, Ga2 and Ga3, a coarser mesh of k-points may change the gradient by up to a quarter, or by 0.04 × 10²¹ V/m² where it is small.", "Where the asymmetry is near 1, Vzz's sign and axis say little."]}, "run_times": {"this_property": ["r²SCAN single point with electric field gradients (12 atoms, 1,050 k-points): 1.9 min on 4 vCPUs (Intel Xeon).", "r²SCAN single point with electric field gradients on a coarser k-mesh as a check (12 atoms, 540 k-points): 32 s on 4 vCPUs (Intel Xeon).", "r²SCAN single point (12 atoms, 540 k-points): 20 s on 16 vCPUs (AMD EPYC).", "Together these used 15 vCPU-minutes."]}}